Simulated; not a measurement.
{"formula": "EuAu5", "space_group": "P6/mmm", "property": "Bader charges", "method": {"name": "r²SCAN, with Bader's analysis of the density", "program": "our DFT code", "known_error": "In our tests on over 100 crystals, our DFT code's and VASP's mean charges of an element differed by 0.01 e in the median, and by about 0.3 e at most, in perchlorates, where our DFT code's match a calculation with all the electrons."}, "notes": ["Sites are numbered by element in the order of the structure's list, and are given only where an element's atoms differ by 0.05 e or more.", "A Bader charge is not an oxidation state: in a salt it's usually smaller, and in an alloy it also counts how the atoms share the space.", "Our own script averages the atoms' charges, and gives any maximum of the density on a bond between two like atoms of a non-metal or metalloid to those atoms.", "Electrons between the atoms, as in an electride, count as an atom's unless the density has a maximum there.", "The values leave out spin–orbit coupling.", "The remaining notes are on the crystal's structure and ground state.", "r²SCAN puts Eu's filled 4f levels too high, which narrows the gap of a compound of divalent Eu or closes it, and its volume can be 5% too small.", "r²SCAN can choose the wrong magnetic order in a metal."], "caution": "The crystal's structure or ground state is in some doubt; see the notes after the results.", "structure": {"cell": {"a": 5.6, "c": 4.642}, "sites": [["Eu", "1a", 0, 0, 0], ["Au", "2c", "1/3", "2/3", 0], ["Au", "3g", 0.5, 0, 0.5]], "relaxed_in": "r²SCAN", "starting_structure": "a measured one from the Crystallography Open Database"}, "values": {"mean_charges_e": {"Eu": 1.49, "Au": -0.3}, "charges_of_unlike_sites_e": {"Au1": -0.35, "Au2": -0.27}, "mean_basin_volumes_Å3": {"Eu": 20.5, "Au": 21.1}}, "ground_state": {"method": "r²SCAN", "program": "our DFT code", "energy_above_hull_meV_per_atom": 4, "magnetic_order": "ferromagnetic"}, "notes_on_the_results": {"notes": ["The remaining notes are on the crystal's structure and ground state.", "Spin–orbit coupling takes the ground state's density of states at the Fermi level from 0.41 to 0.57 per eV per atom. So large a change may come from a sharp peak, and is then unreliable."]}, "run_times": {"this_property": ["Our DFT code, r²SCAN single point with Bader charges (6 atoms, 972 k-points, spin-polarised): 53 s on 4 vCPUs (AMD EPYC)."]}}